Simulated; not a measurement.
{"formula": "CaSnO3", "space_group": "Pnma", "property": "point defect", "of": {"defect": "interstitial Ca"}, "method": {"name": "HSE06 supercell at one k-point, with the atoms held where r²SCAN left them after a search in PBEsol, and corrected for its size", "program": "VASP 6.6.1, with our DFT code for the band gap and the permittivities, and pydefect 0.10.1 for the correction", "known_error": "This sort of defect wasn't checked systematically, but donors' levels deeper than 0.1 eV were 0.3 eV from measured ones on average, and anion vacancies' 0.5 eV."}, "notes": ["Charges from +2 to 0 were calculated, in a supercell of 80 atoms whose images lie 11.0 Å apart. There, at one mean-value k-point, away from Γ, VASP relaxed six defect structures with PBEsol, and then, with r²SCAN, the best at each charge that the defect held. A relaxation stops, often at its first step in the second functional, once it is predicted to gain under 4 meV more in the first or 8 meV in the second, and that gain is counted. One that runs out of steps may have up to 50 meV left. The size correction (after Kumagai and Oba) uses a static permittivity of 14 to 21 by axis.", "Only its likeliest places were calculated, so a lower one may have been missed. Only the nearest neighbours are listed, so longer bonds may be left out.", "The remaining notes are on the crystal's structure and ground state.", "The gap in r²SCAN is typically 20 to 30% too narrow, by our tests."], "caution": "Some of these results are doubtful; see the notes after them.", "structure": {"cell": {"a": 5.684, "b": 7.894, "c": 5.513}, "sites": [["Ca", "4c", 0.0533, 0.25, 0.4859], ["Sn", "4a", 0, 0, 0], ["O", "4c", 0.4614, 0.25, 0.6036], ["O", "8d", 0.2013, 0.5543, 0.6979]], "relaxed_in": "r²SCAN", "starting_structure": "a measured one from the Crystallography Open Database"}, "values": {"host_band_gap_eV": 4.19, "stable_charges": [2, 1, 0], "further_charges_may_be_stable": true, "transition_levels": [{"charges": "+2/+1", "above_valence_band_eV": 4.1, "below_conduction_band_eV": 0.09, "kind": "shallow donor"}, {"charges": "+1/0", "above_valence_band_eV": 4.16, "below_conduction_band_eV": 0.02, "kind": "shallow donor"}]}, "ground_state": {"method": "r²SCAN", "program": "our DFT code", "energy_above_hull_meV_per_atom": 0, "magnetic_order": "none"}, "notes_on_the_results": {"notes": ["VASP then ran HSE06 on two of the defect's structures and on the perfect cell, with the atoms held. Those are the states that were stable in r²SCAN or might become so, and the hybrid hasn't tested any other charge. The valence-band top is the perfect cell's highest level, moved by r²SCAN's step from its k-point to the true top, and the gap of 4.2 eV is HSE06's by our DFT code. These values leave out spin–orbit coupling, which hardly changes the ground state's gap.", "As the Fermi level rises through the gap, the defect's charge goes from +2 to +1, then 0. (+2/+1) is shallow: no deeper state of its electron was found, and a hydrogen-like model with a calculated band mass of 0.41 free-electron masses binds it by roughly 0.089 eV. (+1/0) is shallow: no deeper state of its electron was found, and a hydrogen-like model with a calculated band mass of 0.41 free-electron masses binds it by roughly 0.022 eV. No negative state was found to be stable in the gap.", "Counting from the valence-band top, the study from r²SCAN's energies, in the same gap, has (+2/+1) at 4.09 eV; (+1/0) not settled. That study's energy at a charge of +1 isn't plain r²SCAN's, whose self-interaction tends to spread a carrier. The trapped electron's energy is taken from its orbital, as calculated in the same structure without that carrier. Not all of that study's levels are settled.", "At a charge of +2, it has 6 O at 2.11 to 2.46 Å and 1 Ca at 2.44 Å, and one Ca atom has moved 1.0 Å away from it.", "No run was made at a negative charge, since the search stops where PBEsol shows no level of the defect's own for more electrons, so such a state isn't ruled out.", "A shallow level's depth isn't the hybrid's own, since the model takes its mass and permittivity from the study in r²SCAN. HSE06 often makes so wide a gap too narrow, by a few tenths of an eV or, in the widest, by over 2 eV, so levels may lie further from one edge or both than is given, and one just inside the true gap may be missed."]}, "run_times": {"this_property": ["Our DFT code, r²SCAN single point (20 atoms, 36 k-points): 11 s on 4 vCPUs (AMD EPYC).", "Our DFT code, HSE06 single point with band energies (20 atoms, 24 k-points, bands at 3 k-points): 56 s on 16 vCPUs (AMD EPYC).", "Our DFT code, r²SCAN single point with band energies (20 atoms, 90 k-points, bands at 4 k-points): 15 s on 4 vCPUs (AMD EPYC).", "Our DFT code, r²SCAN DFPT Γ-point phonons, permittivity and Born charges with their ground state (20 atoms, 36 k-points, further k-points of its own for the field's response): 36 s on 16 vCPUs (AMD EPYC).", "pydefect, finite-size charge corrections, 11 runs: 2 to 3 s each on 4 vCPUs, summing to 27 s.", "Its runs, timed or not, include those on the perfect crystal, and the semilocal search for the defect's structures."]}}